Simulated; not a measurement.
{"formula": "Ti2Ni2Ir2ZnAl", "space_group": "P-4m2", "property": "electric field gradients and quadrupole couplings", "method": {"name": "r²SCAN", "program": "our DFT code", "known_error": "These runs use's own PAW data, which differ from the ground state's."}, "notes": ["The gradients are for atoms at rest. Vzz is the tensor's principal value of largest size. A coupling is the size of eQVzz/h, for the isotope's tabulated quadrupole moment Q (Stone, IAEA, INDC(NDS)-0833, 2021). A site's number counts its element's sites in the structure's order.", "Spin–orbit coupling is left out, which can move the gradients at and beside Ir. In our tests it moved some heavy elements' by next to nothing, and Bi's in Bi₂Se₃ by over half."], "caution": "Some of these results are doubtful; see the notes after them.", "structure": {"cell": {"a": 3.962, "c": 6.818}, "sites": [["Ti", "1a", 0, 0, 0], ["Ti", "1c", 0.5, 0.5, 0.5], ["Ni", "2g", 0, 0.5, 0.2488], ["Ir", "2g", 0, 0.5, 0.7437], ["Zn", "1b", 0.5, 0.5, 0], ["Al", "1d", 0, 0, 0.5]], "relaxed_in": "r²SCAN", "starting_structure": "a calculated one from the Open Quantum Materials Database"}, "values": {"sites": {"Ti1": {"Vzz_1e21_V_per_m2": -0.09, "asymmetry": 0.0, "isotope": "49Ti", "quadrupole_coupling_size_MHz": 0.519, "highest_NQR_line_MHz": 0.111}, "Ti2": {"Vzz_1e21_V_per_m2": -0.05, "asymmetry": 0.0, "isotope": "49Ti", "quadrupole_coupling_size_MHz": 0.291, "highest_NQR_line_MHz": 0.062}, "Ni": {"Vzz_1e21_V_per_m2": -2.8, "asymmetry": 0.34, "isotope": "61Ni", "quadrupole_coupling_size_MHz": 11.0, "highest_NQR_line_MHz": 5.58}, "Ir": {"Vzz_1e21_V_per_m2": -1.49, "asymmetry": 0.1, "Vzz_axis": "along c", "isotope": "191Ir", "quadrupole_coupling_size_MHz": 29.4, "highest_NQR_line_MHz": 14.7}, "Zn": {"Vzz_1e21_V_per_m2": 0.17, "asymmetry": 0.0, "isotope": "67Zn", "quadrupole_coupling_size_MHz": 0.514, "highest_NQR_line_MHz": 0.154}, "Al": {"Vzz_1e21_V_per_m2": 0.53, "asymmetry": 0.0, "isotope": "27Al", "quadrupole_coupling_size_MHz": 1.86, "highest_NQR_line_MHz": 0.559}}}, "ground_state": {"method": "r²SCAN", "program": "our DFT code", "energy_above_hull_meV_per_atom": 11, "magnetic_order": "none"}, "notes_on_the_results": {"notes": ["By Löwdin's projections in our DFT code, Ir's d orbitals hold 8.16 electrons, and dxy + dx²−y² − (dxz + dyz)/2 − dz² is −0.02, with z along the axis of Vzz. These counts move charge from anions to cations, so they compare only between sites with like neighbours, and to about 0.03 electron. A positive imbalance makes Vzz more positive, but uneven p orbitals, which aren't counted, often outweigh it.", "The gradient at Ir is less sure than the known error says.", "The gradient at Ni is less sure than the known error says. In our repeats of gradients over 0.3 × 10²¹ V/m² that passed our other checks, our DFT code's and VASP's sizes differed by over a quarter at 17 of 48 sites of Ni, against 4% of the sites of most other elements.", "At Ti1, Ti2, Ni, Zn and Al, a coarser mesh of k-points may change the gradient by up to a quarter, or by 0.04 × 10²¹ V/m² where it is small.", "The remaining notes are on the crystal's structure and ground state.", "The crystal's relaxation moved far from the starting structure."]}, "run_times": {"this_property": ["Our DFT code, r²SCAN single point with electric field gradients (8 atoms, 3,600 k-points): 61 s on 4 vCPUs (Intel Xeon).", "Our DFT code, r²SCAN single point with electric field gradients on a coarser k-mesh as a check (8 atoms, 1,728 k-points): 1.9 min on 4 vCPUs (Intel Xeon).", "Our DFT code, r²SCAN single point (8 atoms, 810 k-points): 34 s on 4 vCPUs (AMD EPYC).", "Together these used 14 vCPU-minutes."]}}